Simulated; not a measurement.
{"material": "amorphous Hf₅₅La₃₇Si₈ oxide", "family": "amorphous high-κ oxides", "design": {"base": "Hf", "second": "La", "second_percent": 37, "third": "Si", "third_percent": 8, "fourth": null, "fourth_percent": 0, "nitrogen": 0}, "nominal_atomic_percent": {"Hf": 19.54, "La": 13.14, "O": 64.48, "Si": 2.84}, "method": "One cell of this glass, which learned potentials quenched from the melt and DFT then relaxed. One cell's values scatter about the glass's. Springs kept the hot anions from pairing. So fast a quench leaves more disorder than a real glass has, and the composition may really crystallise or unmix. VASP then calculated the cells in r²SCAN+rVV10 at one k-point, without spin. A cell counts as relaxed if no force is over 0.15 eV/Å. A learned potential proposes how the ions follow a strain or a field, and directions in which it slides are pinned. That can leave one cell's modulus a fifth too high. The moduli are Voigt's averages, an upper bound. Neighbours are counted within 1.32 times the cation's usual distance to its three nearest anions, and their means are over the cations. The mean bond length averages each kind of bond's median. The formation energy is from the elements' crystals and molecules, whose runs had their own cutoff and k-meshes, with no correction. The electrons' responses are plain r²SCAN's. The spectrum is of independent electrons on a finer mesh, with the empty bands raised by HSE06's shift. Tauc's line is fitted where α is 30,000 to 200,000 per cm, and no gap is given where it ends well below the cells' lowest transitions. The index is at 633 nm, from ε∞ in a finite field, with that spectrum's dispersion.", "check_against_measurements": {"summary": "Against measurements on dense films and bulk glasses of oxides and oxynitrides, this method's mean error, and its root-mean-square error in a change, were: density 1% low and 5% (45 cases); Young's modulus 18% low and 21% (29 cases); index 1% high and 3% (34 cases); dielectric constant κ 3% low and 37% (76 cases); Tauc gap 13% low and 23% (31 cases, and 1 with no value). Over amorphous materials of all sorts, they were 1% high and 2% for 50 bond lengths, and 1% high and 13% for 53 coordination numbers. No formation energy or thermal conductivity was compared.", "properties": {"density": {"bar": "met", "least_change_taken_as_resolved": "12%"}, "Young's modulus": {"bar": "missed, with an error in a change of 21% (23% among films), against a bar of 11% and 64% for predicting no change", "least_change_taken_as_resolved": "26%"}, "refractive index": {"bar": "missed, with an error in a change of 4.1% among films, against a bar of 3.5% and 19% for predicting no change", "least_change_taken_as_resolved": "7%"}, "dielectric constant κ": {"bar": "missed, with an error in a change of 37% (45% among films), against a bar of 15% and 90% for predicting no change", "least_change_taken_as_resolved": "57%"}, "Tauc gap": {"bar": "missed, with an error in a change of 23%, against a bar of 9% and 39% for predicting no change", "least_change_taken_as_resolved": "26%"}, "mean bond length": {"bar": "missed, with an error in a change of 2.7% among films, against a bar of 2% and 22% for predicting no change", "least_change_taken_as_resolved": "4%"}, "mean coordination number": {"bar": "missed, with an error in a change of 13% (15% among films), against a bar of 10% and 69% for predicting no change", "least_change_taken_as_resolved": "17%"}}}, "known_limit": "In the comparison with measurements, five of nine films with much La or Zr had a calculated κ of 1.6 to 1.8 times the measured one, though two of LaLuO₃ had a third too little. So a rise in κ that comes from adding either may not be real.", "atoms_in_the_cell": {"Hf": 20, "La": 14, "O": 67, "Si": 3}, "density_g_per_cm3": 7.629, "youngs_modulus_gpa": 116.737, "mean_coordination": 6.432, "mean_bond_length_angstrom": 2.225, "formation_energy_ev_per_atom": -3.706, "static_dielectric_constant": 20.164, "refractive_index": 2.036, "tauc_gap_ev": 5.422, "bulk_modulus_gpa": 111.224, "shear_modulus_gpa": 44.049, "electronic_dielectric_constant": 4.03, "hse06_gap_between_levels_at_gamma_ev": 5.148, "failures": [], "structure_from_the_learned_potential": {"cubic_cell_side_angstrom": 11.353, "positions_angstrom": {"Hf": [[8.723, 0.898, 1.861], [0.157, 2.51, 1.441], [5.677, 7.045, 5.641], [9.314, 3.135, 9.941], [1.596, 3.476, 9.458], [6.498, 2.162, 11.243], [2.314, 7.792, 6.087], [9.362, 2.069, 4.781], [4.416, 5.722, 8.359], [3.872, 4.738, 0.49], [8.636, 8.561, 0.885], [2.061, 4.722, 3.838], [8.319, 9.587, 3.88], [10.454, 8.154, 9.862], [10.865, 7.743, 4.597], [2.789, 0.914, 3.967], [3.417, 8.287, 3.267], [7.291, 3.873, 6.598], [5.358, 10.88, 2.349], [5.954, 7.02, 1.876]], "La": [[0.607, 10.207, 2.295], [10.517, 5.31, 7.171], [4.402, 2.048, 7.838], [5.679, 3.345, 3.196], [8.637, 5.387, 3.688], [10.827, 0.005, 10.327], [8.45, 8.538, 7.285], [6.401, 10.301, 9.976], [0.127, 10.864, 6.245], [5.474, 10.599, 5.903], [3.094, 0.893, 0.124], [7.456, 6.07, 9.919], [2.712, 8.367, 11.193], [0.081, 5.9, 0.936]], "O": [[7.39, 2.694, 4.746], [0.788, 4.164, 2.48], [0.993, 0.14, 4.31], [11.283, 2.089, 5.676], [2.005, 4.503, 11.247], [7.878, 10.364, 1.634], [10.444, 9.364, 0.232], [10.657, 0.635, 1.281], [10.32, 3.79, 0.295], [9.753, 9.394, 5.436], [0.445, 7.222, 6.451], [10.739, 6.293, 3.238], [3.213, 2.279, 9.7], [9.799, 2.564, 2.848], [0.781, 1.96, 10.826], [10.788, 9.664, 8.555], [2.655, 4.89, 8.535], [3.598, 4.442, 2.615], [8.425, 9.031, 10.067], [3.819, 7.607, 9.106], [11.018, 3.885, 9.018], [1.847, 8.181, 1.972], [7.545, 3.793, 10.662], [4.576, 1.274, 3.041], [6.568, 10.69, 3.902], [3.334, 10.431, 3.07], [6.676, 5.326, 5.206], [4.855, 3.005, 0.681], [2.351, 6.661, 4.236], [1.854, 1.525, 2.105], [9.25, 3.991, 5.646], [1.583, 10.511, 0.105], [5.068, 5.269, 10.229], [7.59, 10.795, 7.881], [10.017, 8.888, 2.902], [3.897, 6.512, 6.509], [9.301, 6.79, 5.499], [4.909, 8.934, 1.932], [3.714, 0.67, 5.817], [5.903, 1.263, 9.56], [2.576, 9.283, 7.494], [0.781, 7.274, 10.443], [9.224, 0.65, 6.29], [6.735, 5.193, 2.081], [1.239, 8.954, 4.736], [9.454, 6.841, 0.087], [5.036, 6.956, 3.699], [6.805, 7.762, 0.189], [6.397, 6.709, 7.7], [4.075, 8.754, 5.202], [5.38, 4.08, 7.418], [5.306, 9.416, 7.885], [3.82, 10.114, 9.804], [9.468, 6.905, 8.619], [9.325, 1.443, 8.722], [7.713, 7.85, 2.722], [2.43, 2.837, 4.794], [7.062, 1.898, 7.199], [8.552, 1.389, 11.145], [5.467, 0.166, 0.485], [1.803, 2.508, 7.456], [7.014, 8.619, 5.426], [4.07, 6.641, 1.061], [9.113, 0.185, 3.742], [0.993, 4.531, 5.714], [8.423, 4.261, 8.265], [7.029, 1.917, 1.9]], "Si": [[3.84, 9.124, 8.504], [1.256, 2.949, 6.001], [8.28, 0.88, 7.591]]}}, "structure_relaxed_by_dft": {"cubic_cell_side_angstrom": 11.323, "positions_angstrom": {"Hf": [[8.623, 0.847, 1.778], [0.088, 2.415, 1.409], [5.689, 7.049, 5.702], [9.251, 3.111, 9.844], [1.576, 3.288, 9.367], [6.439, 2.146, 11.157], [2.436, 7.711, 6.409], [9.293, 1.97, 4.681], [4.449, 5.719, 8.298], [3.804, 4.79, 0.503], [8.534, 8.506, 0.889], [1.817, 4.893, 3.792], [8.431, 9.464, 3.971], [10.399, 8.07, 9.892], [11.164, 7.642, 4.617], [2.889, 1.022, 3.942], [3.395, 8.464, 3.571], [7.325, 3.805, 6.515], [5.521, 10.9, 2.347], [5.819, 7.088, 1.926]], "La": [[0.433, 10.302, 2.364], [10.452, 5.262, 7.136], [4.366, 2.217, 7.797], [5.559, 3.348, 3.151], [8.636, 5.424, 3.671], [10.855, 11.285, 10.254], [8.564, 8.586, 7.309], [6.338, 10.242, 9.948], [0.344, 10.772, 6.324], [5.446, 10.647, 5.816], [3.11, 0.843, 0.176], [7.4, 6.097, 9.92], [2.645, 8.357, 0.02], [0.025, 5.701, 0.833]], "O": [[7.314, 2.669, 4.658], [0.852, 4.006, 2.286], [1.24, 0.076, 4.396], [11.189, 2.063, 5.409], [2.023, 4.477, 11.052], [7.74, 10.32, 1.531], [10.306, 9.339, 0.219], [10.521, 0.572, 1.154], [10.205, 3.73, 0.268], [9.933, 9.318, 5.441], [0.525, 7.162, 6.591], [11.256, 6.065, 3.332], [2.935, 1.809, 9.499], [9.676, 2.502, 2.746], [0.72, 1.961, 10.808], [10.73, 9.558, 8.565], [2.996, 4.394, 8.458], [3.468, 4.544, 2.597], [8.336, 8.848, 10.0], [3.39, 7.667, 8.506], [11.005, 3.897, 9.009], [1.91, 8.474, 2.21], [7.485, 3.795, 10.577], [4.416, 1.299, 2.62], [6.754, 10.723, 3.909], [3.868, 10.481, 3.758], [6.754, 5.365, 5.2], [4.792, 3.072, 0.538], [2.292, 6.77, 4.422], [1.71, 1.31, 2.124], [9.226, 3.933, 5.542], [1.503, 10.463, 0.164], [4.991, 5.524, 10.241], [7.629, 10.734, 7.933], [10.059, 8.623, 2.938], [3.923, 6.21, 6.379], [9.463, 6.739, 5.345], [4.777, 9.044, 1.946], [4.071, 1.161, 5.66], [5.808, 1.31, 9.487], [2.398, 9.715, 7.475], [0.764, 7.226, 10.512], [9.155, 0.557, 6.186], [6.582, 5.237, 2.129], [1.435, 8.973, 4.98], [9.362, 6.763, 0.144], [4.979, 7.115, 3.765], [6.694, 7.779, 0.224], [6.281, 6.873, 7.753], [4.165, 8.62, 5.593], [5.574, 4.191, 7.496], [5.109, 9.731, 7.932], [3.744, 9.919, 9.976], [9.442, 6.839, 8.61], [9.379, 1.417, 8.629], [7.655, 7.841, 2.747], [2.322, 2.92, 4.639], [7.085, 1.863, 7.157], [8.446, 1.372, 11.051], [5.476, 0.156, 0.415], [1.604, 2.388, 7.303], [7.102, 8.611, 5.46], [3.977, 6.694, 1.094], [9.294, 0.046, 3.585], [0.895, 4.525, 5.675], [8.443, 4.22, 8.187], [6.903, 1.833, 1.89]], "Si": [[3.633, 9.324, 8.465], [1.162, 2.921, 5.845], [8.294, 0.834, 7.536]]}}, "run_times": ["melt and quench on the learned potential PET-MAD-S 1.6 (with VASP's single points, to correct its pressure), 6 runs (96 to 104 atoms): 6,427 to 9,553 s each on 4 vCPUs (AMD EPYC).", "r²SCAN+rVV10 relaxation in VASP, 6 runs (96 to 104 atoms): 455 to 2,980 s each on 16 vCPUs (AMD EPYC).", "r²SCAN response to a field in VASP, 4 runs (96 to 104 atoms): 1,336 to 5,346 s each on 16 vCPUs (AMD EPYC, Intel Xeon).", "r²SCAN+rVV10 force constants in VASP, 4 runs (96 to 104 atoms): 1,052 to 1,896 s each on 16 vCPUs (AMD EPYC, Intel Xeon).", "r²SCAN+rVV10 elastic constants in VASP, 6 runs (96 to 104 atoms): 1,514 to 2,636 s each on 16 vCPUs (AMD EPYC, Intel Xeon).", "HSE06 levels in VASP, 4 runs (96 to 104 atoms): 315 to 483 s each on 16 vCPUs (AMD EPYC).", "r²SCAN optical spectrum in VASP, 4 runs (96 to 104 atoms): 986 to 1,179 s each on 16 vCPUs (AMD EPYC)."]}